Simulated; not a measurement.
{"formula": "YSb", "space_group": "Fm-3m", "property": "relaxed structure and ground state", "method": {"name": "HSEsol", "program": "dft", "in_general": "The crystal is relaxed with density functional theory in a plane-wave PAW code, using HSEsol, a hybrid of PBEsol with a quarter of exact exchange at short range, with spin. DFT starts from a learned potential's guess (PET-MAD or PET-OMat) where that lies near the starting structure, and from the starting structure too where the guess goes far. A few collinear magnetic orders are tried wherever a moment survives, and the relaxation keeps the starting symmetry unless such an order lowers it. All this is at 0 K, for perfectly ordered crystals, without zero-point energy, spin–orbit coupling, a Hubbard U or long-range dispersion forces. Here r²SCAN relaxes each crystal first and searches its magnetic orders. HSEsol then relaxes it again on a coarser k-mesh, and its energy is corrected to the usual mesh by the change that r²SCAN shows between the two. In HSE06, where we tested it, that leaves an error of about 2 meV per atom in an insulator, and up to 20 in a metal. Where both functionals give a crystal no moments and a gap of over 0.15 eV, and r²SCAN shows that the coarser mesh displaces its structure, that is corrected in the same way.", "caveats": ["HSEsol keeps HSE06's screening length, which HSE06's authors chose partly by its agreement with 13 solids' measured band gaps."]}, "notes": ["HSEsol began from r²SCAN's result, and ran on a coarser k-mesh. Its energy is corrected to the usual mesh by the change that r²SCAN shows between the two, which in a metal leaves it uncertain by 5 to 20 meV per atom."], "values": {"volume_Å3_per_atom": 28.84, "density_g_per_cm3": 6.06, "formation_energy_eV_per_atom": -1.407, "band_gap_eV": 0.0, "magnetic_order": "none"}, "structure": {"cell": {"a": 6.134}, "sites": [["Y", "4a", 0, 0, 0], ["Sb", "4b", 0.5, 0.5, 0.5]], "relaxed_in": "HSEsol", "starting_structure": "a measured one from the Crystallography Open Database", "before_relaxation": {"space_group": "Fm-3m", "cell": {"a": 6.164}, "sites": [["Y", "4a", 0, 0, 0], ["Sb", "4b", 0.5, 0.5, 0.5]]}}, "measured": ["Measured at an unlisted temperature: a = 6.164 Å (Schmidt and McMasters, Journal of the Less-Common Metals 21, 415, 1970; COD 1539216). The relaxed volume is 1.4% smaller."], "notes_on_the_results": {"notes": ["Relaxed YSb: space group Fm-3m, 2 atoms in the primitive cell, 28.84 Å³ per atom, 6.06 g/cm³", "Neighbours: Y has 6 Sb at 3.07 Å [octahedron]. Sb has 6 Y at 3.07 Å [octahedron].", "Formation energy: −1.407 eV per atom, from hcp Y (space group P6_3/mmc, ferromagnetic in the lowest state that our search found in HSEsol, unlike the real metal) and rhombohedral Sb (space group R-3m).", "Magnetism: no moments. No lower state with moments came from a search in r²SCAN.", "r²SCAN had relaxed the crystal to 29.92 Å³ per atom.", "Band gap (HSEsol): none, so it is a metal."]}, "run_times": {"this_calculation": ["r²SCAN single point, 6 runs (2 atoms): from 1 s (1,024 k-points, light settings) to 7 s (6×6×6 k-mesh, spin-polarised) on 4 vCPUs, summing to 18 s.", "r²SCAN relaxation, 2 runs (2 atoms): 8 s (15×15×15 k-mesh, 2 steps) and 17 s (12×12×12 k-mesh, 4 steps) on 4 vCPUs.", "HSEsol relaxation (2 atoms, 9×9×9 k-mesh, 6 steps): 74 s on 16 vCPUs (AMD EPYC).", "Together these used 23 vCPU-minutes."]}}